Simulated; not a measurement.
{"formula": "La2RuIn8", "space_group": "P4/mmm", "property": "Mössbauer parameters", "of": {"nucleus": "99Ru"}, "method": {"name": "r²SCAN", "program": "dft", "known_error": "In our tests its isomer shifts missed 11 measured ones by 0.06 mm/s on average, of a range of 1.9."}, "notes": ["The parameters are for atoms at rest. Velocities are for the γ ray of 89.4 keV. The coupling is eQVzz, for the excited level's tabulated quadrupole moment Q of +231 mb (Stone, IAEA, INDC(NDS)-0833, 2021).", "The isomer shift is against Ru metal, from the density at the nucleus by a straight line that is fitted to the measured shifts of 11 sites. Four of those are complex ions, which we calculated in salts of our own choice. We haven't compared this nucleus's calculated couplings with measured ones.", "Spin–orbit coupling is left out, which can move the gradients at and beside In. In our tests it moved some heavy elements' by next to nothing, and Bi's in Bi₂Se₃ by over half."], "caution": "Some of these results are doubtful; see the notes after them.", "values": {"sites": {"Ru": {"isomer_shift_mm_per_s": -0.6, "quadrupole_coupling_mm_per_s": -0.11, "Vzz_1e21_V_per_m2": -1.43, "asymmetry": 0, "Vzz_axis": "along c"}}}, "structure": {"cell": {"a": 4.714, "c": 12.483}, "sites": [["La", "2g", 0, 0, 0.3052], ["Ru", "1a", 0, 0, 0], ["In", "2e", 0, 0.5, 0.5], ["In", "2h", 0.5, 0.5, 0.3051], ["In", "4i", 0, 0.5, 0.1166]], "relaxed_in": "r²SCAN", "starting_structure": "a calculated one, made by putting other elements into a structure from the Materials Project or the Crystallography Open Database and relaxing it with the learned potential PET-OMat"}, "ground_state": {"method": "r²SCAN", "program": "dft", "energy_above_hull_meV_per_atom": 4, "magnetic_order": "none"}, "notes_on_the_results": {"notes": ["At Ru, a coarser mesh of k-points changes the quadrupole coupling by 0.02 mm/s.", "By Löwdin's projections, Ru's d orbitals hold 7.64 electrons, and dxy + dx²−y² − (dxz + dyz)/2 − dz² is +0.02, with z along the axis of Vzz. These counts move charge from anions to cations, so they compare only between sites with like neighbours, and to about 0.03 electron. A positive imbalance makes Vzz more positive, but uneven p orbitals, which aren't counted, often outweigh it."]}, "run_times": {"this_property": ["r²SCAN single point with electric field gradients (11 atoms, 726 k-points): 13 s on 16 vCPUs (AMD EPYC).", "r²SCAN single point with electric field gradients (11 atoms, 324 k-points): 25 s on 4 vCPUs (AMD EPYC).", "r²SCAN single point (11 atoms, 324 k-points): 26 s on 4 vCPUs (AMD EPYC).", "Together these used 6.9 vCPU-minutes."]}}